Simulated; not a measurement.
{"formula": "Ni3O4", "space_group": "Cmmm", "property": "surface energy and band edges", "of": {"face": "(1 3 0)", "termination": "half a plane of Ni, with O at 0.45 Å beneath it as cut"}, "method": {"name": "r²SCAN+U (U = 2.4 eV on Ni) on a slab, with HSE06 for the band edges that are marked so", "program": "dft"}, "notes": ["The cut leaves half of one plane on each side, and a face that ends in a whole plane can have very different values.", "The cut breaks 25.1 Ni–O (1.86 to 2.07 Å) bonds per nm², for the two new faces together.", "With a U, the d or f electrons at a face may have several states, and no other was sought.", "The slab is bare and stoichiometric. A learned potential (PET-OMat) chose its cut and starting positions, from which r²SCAN+U relaxed it, with its middle held.", "The remaining notes are on the crystal's structure and ground state.", "In our tests on oxides of divalent Mn or Ni, the gap in r²SCAN with a U was mostly too narrow, by up to 1.8 eV.", "r²SCAN+U can choose the wrong magnetic order, or give one to a crystal that really has none."], "caution": "Some of these results are doubtful; see the notes after them.", "values": {"surface_energy_J_per_m2": null, "ionisation_energy_eV": null, "electron_affinity_eV": null}, "structure": {"cell": {"a": 5.943, "b": 8.2, "c": 2.847}, "sites": [["Ni", "2a", 0, 0, 0], ["Ni", "4f", 0.25, 0.25, 0.5], ["O", "4h", 0.2067, 0, 0.5], ["O", "4i", 0, 0.2271, 0]], "relaxed_in": "r²SCAN+U (U = 2.4 eV on Ni)", "starting_structure": "a calculated one from the Materials Project", "slab": {"atoms": 112, "thickness_A": 19.9, "surface_cell": {"a": 5.69, "b": 10.22, "gamma": 106.2}}}, "ground_state": {"method": "r²SCAN+U", "program": "dft", "energy_above_hull_meV_per_atom": 10, "magnetic_order": "antiferromagnetic"}, "notes_on_the_results": {"notes": ["The slab, or the cell that it's set against, may not have kept the crystal's state of spins and orbitals, since the slab has under a quarter of that cell's gap. So its figures are unreliable, and none is given as a value."], "on_the_method": {"known_error": "None applies, since it gives no value."}}, "run_times": {"this_property": ["The learned potential PET-OMat, first guess at the structure, which DFT may not use (14 atoms): 9 s on 4 vCPUs (AMD EPYC).", "The learned potential PET-OMat, screening and relaxations of candidate slabs, 5 runs: from 74 s (at most 179 atoms, 1 face) to 3.6 min (at most 96 atoms, 12 faces) on 16 vCPUs, summing to 9.7 min.", "r²SCAN+U relaxation in a fixed cell, 8 runs (spin-polarised, cell with vacuum): from 69 s (42 atoms, 9 k-points, 8 steps) to 11 min (112 atoms, 12 k-points, 7 steps) on 16 vCPUs (AMD EPYC), summing to 37 min.", "r²SCAN+U single point, 17 runs (spin-polarised): from 25 s (42 atoms, 9 k-points, cell with vacuum) to 7.5 min (112 atoms, 15 k-points, cell with vacuum) on 16 vCPUs, summing to 51 min.", "r²SCAN+U single point, 4 runs (14 atoms, spin-polarised): from 21 s (96 k-points) to 44 s (210 k-points) on 4 vCPUs (AMD EPYC), summing to 1.9 min.", "r²SCAN+U single point with band energies, 4 runs (spin-polarised, cell with vacuum): from 4.0 min (70 atoms, 25 k-points, bands at 24 k-points) to 12 min (112 atoms, 15 k-points, bands at 18 k-points) on 16 vCPUs (AMD EPYC), summing to 38 min.", "r²SCAN+U single point with band energies (14 atoms, 4×4×4 k-mesh, bands at 1 k-point, spin-polarised): 9 s on 4 vCPUs (AMD EPYC).", "HSE06 single point with band energies (14 atoms, 4×4×4 k-mesh, bands at 1 k-point, spin-polarised): 52 s on 16 vCPUs (Intel Xeon).", "HSE06 single point (42 atoms, 9 k-points, spin-polarised, cell with vacuum): 68 min on 16 vCPUs (AMD EPYC).", "HSE06 single point, 3 runs (70 atoms, spin-polarised, cell with vacuum): from 1.7 h (9 k-points) to 2.1 h (6 k-points) on 32 vCPUs (AMD EPYC), summing to 5.7 h.", "Together these used 236 vCPU-hours.", "These runs were for 5 cuts of its faces together."]}}